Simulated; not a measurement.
{"formula": "Mn3B7O13Br", "space_group": "F-43c", "property": "a calculation that gave no result", "of": {"calculation": "magnetocrystalline anisotropy", "settings": {"functional": "r2SCAN", "self-consistent": false}}, "method": {"name": "magnetocrystalline anisotropy, for the crystal as relaxed in r²SCAN+U (U = 1.7 eV on Mn)", "program": "dft"}, "notes": ["The remaining notes are on the crystal's structure and ground state.", "A real form can lie above another if it is made at high pressure or temperature. DFT can also misrank two forms, as r²SCAN puts rutile above anatase, and hcp Co above bcc.", "In our tests on oxides of divalent Mn or Ni, the gap in r²SCAN with a U was mostly too narrow, by up to 1.8 eV.", "r²SCAN+U can choose the wrong magnetic order, or give one to a crystal that really has none."], "structure": {"cell": {"a": 12.272}, "sites": [["Mn", "24c", 0, 0.25, 0.25], ["B", "24d", 0.25, 0, 0], ["B", "32e", 0.0796, 0.0796, 0.0796], ["O", "8a", 0, 0, 0], ["O", "96h", 0.0219, 0.0943, 0.1799], ["Br", "8b", 0.25, 0.25, 0.25]], "relaxed_in": "r²SCAN+U (U = 1.7 eV on Mn)", "starting_structure": "a calculated one from the Materials Project"}, "ground_state": {"method": "r²SCAN+U", "program": "dft", "energy_above_hull_meV_per_atom": 8, "magnetic_order": "antiferromagnetic"}, "notes_on_the_results": {"notes": ["The anisotropy is not settled, since the spins' response to spin–orbit coupling comes out unstable. An unstable response may be the method's fault, or the calculated collinear order may be no minimum.", "The remaining notes are on the crystal's structure and ground state.", "The crystal lies 8 meV per atom above another structure of this formula, one from the Materials Project in space group Pca2_1."]}, "run_times": {"this_calculation": ["r²SCAN single point with force-theorem magnetic anisotropy, stopped by an error, 3 runs (48 atoms, 3×3×3 k-mesh, spin-polarised): 88 s to 2.4 min each on 16 vCPUs (AMD EPYC), summing to 5.5 min."]}}